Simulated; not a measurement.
{"formula": "C18H36B20Cu2", "space_group": "P-1", "property": "relaxed structure and formation energy", "method": {"name": "r²SCAN+rVV10", "program": "dft", "known_error": "On molecular and organic crystals with hydrogen in our tests, none with a Hubbard U, it put 14 formation energies 0.1 eV per atom below their measured enthalpies, and made volumes 5% too small, on average. Its competing phases and elements may have used any of our builds. Put on one zero, their energies agreed within 0.13 meV per atom in nine of ten, but about one magnetic run in fifty ended in another state."}, "notes": ["The hull is built from a list of measured and predicted phases of these elements, in the same method. Most of those were relaxed by a learned potential and then loosely by DFT, which in a few left the potential's cell as it was.", "In our tests the cohesive energies of 22 transition metals missed by 0.4 eV per atom on average, and a compound carries its elements' errors in proportion.", "The formation energy leaves out zero-point energy, which matters with so much hydrogen.", "The cohesive energy is relative to free atoms, and not to free molecules.", "An organic compound can lie far above the hull and still keep, since its bonds change only over high barriers.", "The groups are judged by their atoms' distances, and leave out bonds to metals.", "A label such as B1 counts that element's sites, in the structure's order.", "Our list of phases has no other structure of this formula, so none was compared.", "In a crystal of molecules, the gap in r²SCAN+rVV10 was typically 35 to 45% narrower than by G₀W₀ in our tests."], "values": {"formation_energy_eV_per_atom": -0.052, "energy_above_hull_meV_per_atom": 143, "cohesive_energy_eV_per_atom": 4.75, "band_gap_eV": 3.26, "gap_is_direct": false, "least_direct_gap_eV": 3.32, "density_g_per_cm3": 1.46, "volume_Å3_per_atom": 8.92, "magnetic_order": "none", "covalent_groups_of_non_metals_per_formula_unit": {"C4H20B20": 1, "C7H8": 2}, "dimensions_of_bonding": 0, "is_polar": false, "nearest_neighbours_Å": {"C–H": 1.08, "B–H": 1.18, "C–C": 1.39, "Cu–C": 1.91}, "neighbours": {"Cu": "4 C at 1.91 to 2.34 Å and 2 H at 2.33 and 2.39 Å [2 more C at 2.80 to 2.89 Å]", "B1, B5, B7 and B8": "1 H at 1.19 Å and 5 B at 1.77 to 1.78 Å", "B2, B4, B9 and B10": "1 H at 1.19 Å, 1 C at 1.71 to 1.72 Å and 4 B at 1.75 to 1.78 Å", "B3 and B6": "1 H at 1.18 Å, 2 C at 1.71 to 1.73 Å and 3 B at 1.75 to 1.78 Å", "C1 and C3": "1 H at 1.08 to 1.09 Å, 2 C at 1.41 Å (C–C–C 119 to 121°) and 1 Cu at 2.00 to 2.23 Å", "C2 and C5": "1 H at 1.08 Å and 2 C at 1.39 to 1.40 Å (C–C–C 121°)", "C4": "3 C (1 at 1.40, 1 at 1.41 and 1 at 1.49 Å)", "C6": "1 H at 1.08 Å, 2 C at 1.40 and 1.41 Å (C–C–C 120°) and 1 Cu at 2.34 Å", "C7": "3 H at 1.09 Å and 1 C at 1.49 Å", "C8": "1 C at 1.67 Å, 4 B (2 at 1.71, 1 at 1.72 and 1 at 1.73 Å) and 1 Cu at 1.91 Å", "C9": "2 C at 1.53 and 1.67 Å and 4 B (3 at 1.71 and 1 at 1.72 Å)", "H1, H2, H6, H8, H9, H12, H13 and H15": "1 C at 1.08 to 1.09 Å", "H3, H5, H7, H10, H11, H14, H16 and H17": "1 B at 1.18 to 1.19 Å", "H4 and H18": "1 B at 1.19 Å and 1 Cu at 2.33 to 2.39 Å"}, "lowest_mixture_of_other_formulas": [{"formula": "CH4", "space_group": "I-43m", "share_of_atoms": 0.592, "formation_energy_eV_per_atom": -0.258, "structure_is_from": "the Materials Project"}, {"formula": "B4C", "space_group": "Cm", "share_of_atoms": 0.329, "formation_energy_eV_per_atom": -0.13, "structure_is_from": "the Materials Project"}, {"formula": "C", "share_of_atoms": 0.053}, {"formula": "Cu", "share_of_atoms": 0.026}], "energy_above_that_mixture_meV_per_atom": 143}, "structure": {"cell": {"a": 6.773, "b": 9.246, "c": 11.294, "alpha": 92.35, "beta": 94.69, "gamma": 105.55}, "sites": [["Cu", "2i", 0.2369, 0.3026, 0.2865], ["B", "2i", 0.2454, 0.2652, 0.6994], ["B", "2i", 0.2629, 0.3009, 0.5476], ["B", "2i", 0.2966, 0.6167, 0.4124], ["B", "2i", 0.3147, 0.6531, 0.262], ["B", "2i", 0.3358, 0.1448, 0.6028], ["B", "2i", 0.3417, 0.4517, 0.6591], ["B", "2i", 0.3902, 0.8043, 0.3727], ["B", "2i", 0.4594, 0.1989, 0.7485], ["B", "2i", 0.4631, 0.3887, 0.7822], ["B", "2i", 0.4872, 0.2582, 0.5033], ["C", "2i", 0.0793, 0.8281, 0.7853], ["C", "2i", 0.0506, 0.2262, 0.0244], ["C", "2i", 0.0674, 0.0913, 0.2413], ["C", "2i", 0.0894, 0.7609, 0.8942], ["C", "2i", 0.2038, 0.1555, 0.0523], ["C", "2i", 0.2161, 0.0901, 0.1611], ["C", "2i", 0.2452, 0.6762, 0.9219], ["C", "2i", 0.3942, 0.5069, 0.3186], ["C", "2i", 0.4885, 0.4391, 0.5448], ["H", "2i", 0.0611, 0.0276, 0.32], ["H", "2i", 0.041, 0.2737, 0.9386], ["H", "2i", 0.083, 0.2291, 0.738], ["H", "2i", 0.123, 0.2992, 0.4759], ["H", "2i", 0.142, 0.5619, 0.4541], ["H", "2i", 0.1938, 0.8263, 0.7237], ["H", "2i", 0.1603, 0.6224, 0.1974], ["H", "2i", 0.1716, 0.5551, 0.9182], ["H", "2i", 0.321, 0.7078, 1.0118], ["H", "2i", 0.2369, 0.0202, 0.5711], ["H", "2i", 0.2607, 0.5499, 0.6628], ["H", "2i", 0.3129, 0.1496, -0.0114], ["H", "2i", 0.331, 0.0305, 0.1815], ["H", "2i", 0.2909, 0.8908, 0.3855], ["H", "2i", 0.3619, 0.6952, 0.859], ["H", "2i", 0.4503, 0.1124, 0.8244], ["H", "2i", 0.4643, 0.4467, 0.8781], ["H", "2i", 0.4999, 0.2274, 0.4013]], "relaxed_in": "r²SCAN+rVV10", "before_relaxation": {"source": "a measured one from the Crystallography Open Database", "space_group": "P-1", "cell": {"a": 7.036, "b": 9.412, "c": 11.529, "alpha": 92.36, "beta": 95.14, "gamma": 105.41}, "sites": [["Cu", "2i", 0.2386, 0.3079, 0.2838], ["B", "2i", 0.2535, 0.271, 0.6968], ["B", "2i", 0.2685, 0.3063, 0.5472], ["B", "2i", 0.3049, 0.6179, 0.4145], ["B", "2i", 0.3216, 0.6541, 0.266], ["B", "2i", 0.3368, 0.1512, 0.6009], ["B", "2i", 0.3492, 0.454, 0.6569], ["B", "2i", 0.398, 0.8018, 0.3756], ["B", "2i", 0.4588, 0.2034, 0.7442], ["B", "2i", 0.4668, 0.3905, 0.7778], ["B", "2i", 0.4833, 0.2608, 0.5029], ["C", "2i", 0.0654, 0.8319, 0.7899], ["C", "2i", 0.0655, 0.2309, 0.0289], ["C", "2i", 0.0718, 0.093, 0.2342], ["C", "2i", 0.0722, 0.761, 0.8948], ["C", "2i", 0.2081, 0.1608, 0.0535], ["C", "2i", 0.2158, 0.0905, 0.1573], ["C", "2i", 0.2246, 0.6797, 0.9201], ["C", "2i", 0.395, 0.5078, 0.3212], ["C", "2i", 0.4891, 0.4402, 0.5439], ["H", "2i", 0.0496, 0.0205, 0.2936], ["H", "2i", 0.0603, 0.275, 0.9584], ["H", "2i", 0.1105, 0.2355, 0.7333], ["H", "2i", 0.1355, 0.2949, 0.4858], ["H", "2i", 0.162, 0.5795, 0.4507], ["H", "2i", 0.1761, 0.8438, 0.742], ["H", "2i", 0.1881, 0.6406, 0.2046], ["H", "2i", 0.2086, 0.6022, 0.8603], ["H", "2i", 0.209, 0.6378, 0.9944], ["H", "2i", 0.2473, 0.0376, 0.5752], ["H", "2i", 0.2693, 0.5389, 0.6665], ["H", "2i", 0.3009, 0.1596, 0.0012], ["H", "2i", 0.3089, 0.0305, 0.1718], ["H", "2i", 0.315, 0.8846, 0.386], ["H", "2i", 0.3544, 0.7467, 0.9221], ["H", "2i", 0.4485, 0.1232, 0.8116], ["H", "2i", 0.4629, 0.4334, 0.8675], ["H", "2i", 0.4889, 0.2196, 0.4129]]}}, "measured": ["Measured at an unlisted temperature: a = 7.036 Å, b = 9.412 Å, c = 11.529 Å, α = 92.36°, β = 95.14° and γ = 105.41° (Ren and Xie, Organometallics, 2008; COD 4072031). The relaxed volume is 7.3% smaller. In the measured cell, the relaxed fractional coordinates put every atom but H within 0.16 Å of its measured place, and every H within 0.89 Å. A measured place of H is often rough, above all where it was found with X-rays, which hardly see H and put it too near the atom that it is bonded to."], "notes_on_the_results": {"notes": ["DFT reaches this structure both by itself and after a learned potential has taken the relaxation's first steps. No distortion of lower symmetry was looked for, except any that an order of spins or orbitals brings, so the crystal may be unstable against one.", "Its volume ends 7% smaller than in the measured structure from which it began. The calculation leaves out thermal and zero-point expansion.", "The strongest bonds, judged by their lengths, form separate Cu₂B₂₀C₁₈H₃₆ groups, and the shortest contact between those is H–H at 2.20 Å. Between atoms other than H it is C–C at 3.50 Å.", "The formation energy is relative to fcc Cu, α-rhombohedral B, graphite and H₂ molecules.", "No moments survive from a start with parallel spins.", "The band gap is indirect, from Γ to the zone-boundary point k = (−0.5, 0.5, 0.5). The least direct gap lies at a point near k = (−0.51, 0.43, 0.4). Here k is in the reciprocal axes of the conventional cell."]}, "run_times": {"relaxation_and_ground_state": ["The learned potential PET-MAD, first guess at the structure, which DFT may not use (76 atoms): 71 s on 4 vCPUs (AMD EPYC).", "r²SCAN+rVV10 single point, 2 runs (76 atoms, spin-polarised): 13 s (18 k-points) and 14 s (12 k-points) on 16 vCPUs (AMD EPYC).", "r²SCAN+rVV10 relaxation, 3 runs (76 atoms): from 25 s (72 k-points, 2 steps) to 58 s (12 k-points, 13 steps) on 16 vCPUs, summing to 1.9 min.", "r²SCAN+rVV10 single point with band energies, 3 runs (76 atoms, 18 k-points): from 14 s (bands at 30 k-points) to 33 s (bands at 95 k-points) on 16 vCPUs (AMD EPYC), summing to 63 s.", "Together these used 59 vCPU-minutes."]}}